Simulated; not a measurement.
{"formula": "Sr3Cr2HfO9", "space_group": "C2", "property": "magnetic ground state among collinear orders", "method": {"name": "r²SCAN+U (U = 1 eV on Cr)", "program": "dft", "known_error": "On oxides and halides with a U in our tests, it told rightly whether a magnet has a net moment or is an antiferromagnet in 158 of 184, missed measured ordered moments by 0.3 μB on average, and gave an order to 10 of 11 that really have none. Its competing phases and elements may have used one too. Put on one zero, their energies agreed within 0.13 meV per atom in nine of ten, but about one magnetic run in fifty ended in another state."}, "notes": ["The moments are spins alone, and a site's is that within a sphere whose radius is about 0.4 of its atom's shortest bond.", "A label such as O1 counts that element's sites, in the structure's order.", "The values with spin–orbit coupling rest on a further run, with no atom moved and the spins started along c. All the others leave it out.", "With a U, an order of the d orbitals can distort a crystal far more than it really does."], "caution": "Some of these results are doubtful; see the notes after them.", "structure": {"cell": {"a": 9.531, "b": 5.564, "c": 6.796, "beta": 90.85}, "sites": [["Sr", "2a", 0, 0, 0], ["Sr", "4c", 0.1678, 0.4987, 0.676], ["Cr", "4c", 0.1651, 0.4965, 0.159], ["Hf", "2b", 0, 0.9991, 0.5], ["O", "2a", 0, 0.5066, 0], ["O", "4c", 0.0831, 0.2533, 0.3213], ["O", "4c", 0.0843, 0.7372, 0.3237], ["O", "4c", 0.1772, 0.0004, 0.6743], ["O", "4c", 0.2483, 0.2617, 0.0014]], "relaxed_in": "r²SCAN+U (U = 1 eV on Cr)", "starting_structure": "a calculated one from the Alexandria database"}, "values": {"magnetic_order": "antiferromagnetic", "kind_of_order_is_decided_in_this_method": true, "net_moment_μB_per_formula_unit": 0.0, "site_moments_μB": {"Cr": [1.64, -1.64], "O1": [0.07, -0.07]}, "with_spin_orbit": {"sizes_of_spin_moments_μB": {"Cr": 1.64}}, "without_it_on_the_same_k_points": {"sizes_of_spin_moments_μB": {"Cr": 1.64}}, "list_of_orders": [{"order": "the ground state's order (spins opposed in half of the Cr–Cr pairs at 3.85 Å, all at 3.89 Å and 1/3 at 5.62 Å)", "energy_meV_per_magnetic_atom": -12.8}, {"order": "spins opposed in none of the Cr–Cr pairs at 3.85 Å, all at 3.89 Å and 2/3 at 5.62 Å", "energy_meV_per_magnetic_atom": -8.3}, {"order": "spins opposed in none of the Cr–Cr pairs at 3.85 Å, all at 3.89 Å and 1/3 at 5.62 Å", "energy_meV_per_magnetic_atom": -7.9}, {"order": "spins opposed in half of the Cr–Cr pairs at 3.85 Å, none at 3.89 Å and 2/3 at 5.62 Å", "energy_meV_per_magnetic_atom": -6.6}, {"order": "parallel spins", "energy_meV_per_magnetic_atom": 0}, {"order": "spins opposed in all of the Cr–Cr pairs at 3.85 Å, all at 3.89 Å and none at 5.62 Å", "energy_meV_per_magnetic_atom": 6.2}]}, "ground_state": {"method": "r²SCAN+U", "program": "dft", "energy_above_hull_meV_per_atom": 33}, "notes_on_the_results": {"notes": ["By their coarse meshes of k-points, the list's energies can be several meV off.", "The crystal's relaxation began in space group P-3m1 with 15 atoms in the primitive cell, and didn't keep that symmetry.", "Spins are parallel out to 3.79 Å, and opposed in all of the Cr–Cr pairs at 3.89 Å and in all at 5.52 Å. The pairs that O bridges at over 140° are Cr–O–Cr at 3.79 Å (177°), all parallel; and Cr–O–Cr at 3.89 Å (177°), all opposed.", "This is the lowest state found from 13 collinear starts. The list's distances and energies, per Cr, are from rougher runs with fewer k-points, on the structure to which parallel spins first relaxed. With the two compared states relaxed and with the full k-points, this state lies 19.5 meV per Cr below parallel spins. The list leaves out further states, from −6.3 up.", "Parallel spins gain 14.4 meV per Cr by a distortion that changes the crystal's symmetry, to which an opposed order led, and the comparison allows for that.", "The electrons with a U may settle in several states, and this is the lowest that a search found in this cell. The orbitals with a U have less symmetry than the starting structure, and the atoms were free to follow. A run that starts from free atoms' orbitals, with high parallel spins, ends instead in a metal. That lies 8 meV per atom above the lowest state that a search of the orbitals finds, with both on a starting guess that a learned potential had relaxed and DFT hadn't.", "In our tests on oxides of tetravalent or pentavalent Cr, so narrow a gap in r²SCAN with a U was typically a quarter of HSE06's. So it may be several times too narrow, though the only one that we could set against measurement was too wide."]}}